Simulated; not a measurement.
{"formula": "Cd4TeS3", "space_group": "R3m", "property": "Pockels effect", "method": {"name": "r²SCAN perturbation theory for χ⁽²⁾, the Raman tensors and the Born charges, and r²SCAN+rVV10 finite displacements for the vibrations at Γ, in a clamped cell at 0 K and at low optical frequency", "program": "The DFT code, with our own scripts for combining those by Veithen, Gonze and Ghosez's formula", "known_error": "The error of these figures isn't known, since our tests against measurement counted no such run."}, "notes": ["The remaining notes are on the crystal's structure and ground state.", "With spin–orbit coupling a gap in r²SCAN+rVV10 is usually too narrow, so it needn't be nearer the real one than the gap without."], "caution": "Some of these results are doubtful; see the notes after them.", "structure": {"cell": {"a": 4.249, "c": 41.767}, "sites": [["Cd", "3a", 0, 0, 0], ["Cd", "3a", 0, 0, 0.2364], ["Cd", "3a", 0, 0, 0.4906], ["Cd", "3a", 0, 0, 0.745], ["Te", "3a", 0, 0, 0.3038], ["S", "3a", 0, 0, 0.0603], ["S", "3a", 0, 0, 0.5514], ["S", "3a", 0, 0, 0.8058]], "relaxed_in": "r²SCAN+rVV10", "starting_structure": "a calculated one from the Alexandria database"}, "values": {"largest_r_pm_per_V": null, "largest_n3r_pm_per_V": null, "largest_n3r_over_the_permittivity_along_the_field_pm_per_V": null}, "ground_state": {"method": "r²SCAN+rVV10", "program": "dft", "energy_above_hull_meV_per_atom": 39, "magnetic_order": "none"}, "notes_on_the_results": {"notes": ["This run failed a check, so its figures are only in these notes, as calculated, and aren't given as values. In r²SCAN+rVV10 the gap is only 0.21 eV, under our limit of 0.3 eV, below which a response of third order may be far off. In r²SCAN+rVV10 the least direct gap is only 0.21 eV, under our limit of 0.7 eV, below which a response of third order depends strongly on the gap, and may not be converged. In r²SCAN+rVV10 the least direct gap is only 0.21 eV, under our limit of 0.3 eV, below which the response to a field may not be converged.", "The electrons' response keeps r²SCAN's own gap, which is about 0.3 eV on its k-mesh, though a mesh can miss the band edges. The cell is clamped, as above its acoustic resonances, so the part that a piezoelectric strain adds is left out.", "r in pm/V, with its electrons' and its ions' parts in brackets, and x along a and z along c: r₅₁ = −8.21 (−8.29, +0.08), r₃₃ = −7.90 (−7.61, −0.29), r₁₃ = −4.65 (−7.61, +2.96), r₂₂ = −0.61 (−0.64, +0.02), and symmetry gives the rest.", "The largest coefficient for any polarisation of the light and direction of the field is 10.6 pm/V, for light polarised at θ = 42° from z and φ = −30° from x, and a field at θ = 53° from z and φ = −30° from x. The clamped permittivity along that field is 10.1.", "Of that coefficient, taken as positive, the electrons give +11.4 pm/V and the ions −0.77. The ions' largest parts come from the vibrations at 96 cm⁻¹ (−0.76 pm/V, with its kinetic energy 87% on Cd and 13% on S), 130 cm⁻¹ (−0.63 pm/V, with 96% on Cd) and 165 cm⁻¹ (+0.25 pm/V, with 55% on Te and 42% on Cd).", "The electrons' refractive index n at low frequency is 2.586 for light polarised across c and 2.478 along it. A field E changes the refractive index n by −n³rE/2.", "The product n³r reaches 171 pm/V, for about the same light and field as r.", "The ratio of n³r to the clamped permittivity along the field reaches 17.0 pm/V, for about the same light and field as r.", "Spin–orbit coupling, which this response leaves out, closes the crystal's calculated gap, and if it closes the real one these values don't hold.", "The remaining notes are on the crystal's structure and ground state.", "In r²SCAN+rVV10, a gap as narrow as this crystal's is often half the real one, or less."]}, "run_times": {"this_property": ["r²SCAN DFPT Raman tensors and χ⁽²⁾ with their ground state (8 atoms, 49 k-points, 1,323-point k-mesh for the density and further k-points of its own for the field's response): 8.9 min on 16 vCPUs (AMD EPYC).", "r²SCAN+rVV10 finite-difference Γ-point phonons with their ground state (8 atoms, 196 k-points): 1.8 min on 16 vCPUs (AMD EPYC).", "r²SCAN DFPT permittivity and Born charges with their ground state (8 atoms, 196 k-points, 392-point k-mesh for the density and further k-points of its own for the field's response): 97 s on 4 vCPUs (AMD EPYC 9R45).", "Together these used 3.0 vCPU-hours."]}}